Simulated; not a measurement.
{"material": "Na on InAlP₂(001)", "family": "semiconductors under one contact", "design": {"semiconductor": "InAlP2", "face": "(001)", "contact": "Na"}, "name": "Na on InAlP₂(001)", "semiconductor": "InAlP2", "semiconductor_face": "(001)", "contact": "Na", "contact_structure": "bcc", "contact_space_group": "Im-3m", "spin": "none, so any magnetic order is left out", "terminating_element": null, "segregated_element": null, "method": "Periodic cells of alternating semiconductor and contact, each with two interfaces and its own orientation of the contact, which takes the strain. The learned potential PET-MAD chose each cell's endings and arrangement. Our DFT code then relaxed all but the semiconductor's middle in r²SCAN (PAW, 480 eV). A barrier joins r²SCAN's Fermi level to the bulk's HSE06 band edges through the electrostatic potential in that middle, with spin–orbit coupling in the valence edge. It and the interface energy are means of the cell's two interfaces. The interface energy is against the bulk semiconductor and the strained contact, whose strain energy is the learned potential's, at the chemical potentials given, which are in the middle of any range that is left free, and against the pure element for any added atoms. That with no reservoir has each cell at the potentials that favour it least, of those that the two crystals allow with the difference between the two mixed elements held as given. A relaxation has settled once its forces are under 0.12 eV/Å and the next step promises under 0.03 eV, or once they are under 0.35 eV/Å and two steps have gained under 0.03 eV.", "check_against_measurements": {"summary": "The calculated electron barriers were compared with 84 published values, for cleanly laid metals and a few silicides on 16 semiconductors, and their difference between two semiconductors under one contact was 0.42 eV off (root mean square), or 0.38 eV without two partly finished cases. Diamond, SiC, GaN and ZnO were then set aside, as their barriers had been 0.6 to 1.2 eV off in separate checks of changing the contact, and on the other eleven it was 0.30 eV off, against 0.58 eV for predicting none, with barriers that were 0.16 eV too low on average, and nearly 0.4 eV on ZnS, ZnTe and CdTe. The difference between two contacts on one III–V crystal was worse than predicting none, and so was that between two nitrides or other such compounds on Si or Ge. On Ge, counting a later comparison, six of the seven contacts that were calculated under 0.35 eV measure 0.49 to 0.60. The ordered alloys, InAs, GaSb, AlSb, AlP, BP, BAs, BeTe, CdSe, the polar faces of CdS, compound contacts on any of these but Si and Ge, hole barriers, interface energies and the effect of changing the face are unchecked.", "properties": {"electron barrier": {"bar": "missed, with an error in a change of 0.42 eV, against a bar of 0.40 and 1.50 for predicting no change, once two partly finished cases are counted", "least_change_taken_as_resolved": "0.45 eV"}}, "failed": {"a barrier's change between two contacts on one III–V crystal": "an error in a change of 0.22 eV, against a bar of 0.40 and 0.17 for predicting no change", "a barrier's change between two nitrides or other such compounds on Si or Ge": "an error in a change of 0.36 eV, against a bar of 0.40 and 0.26 for predicting no change"}}, "notes": ["every interface is clean and at 0 K; the search lets the outer 3 to 4 Å of each crystal mix, which for a reactive metal can take up most or all of the contact, as that may be only 11 Å thick", "the search is short and can miss the lowest arrangement, and the barriers have no image lowering or band bending", "the k-mesh is shifted to leave out the zone's centre, so states at a band's very edge aren't sampled; a negative barrier means that the Fermi level lies in the band, and its size is rough", "VASP supplied the band edges' small steps from the k-mesh to the true extrema, and the spin–orbit shift", "the two mixed elements' chemical potentials differ as the energies of formation of InP and AlP do, or as nearly as the contact allows", "InAlP₂ is an ordered crystal, which stands for the alloy with equal parts"], "caution": "Some of these results are doubtful; see the notes after them.", "electron_barrier_eV": 0.94, "hole_barrier_eV": 1.29, "hse06_band_gap_eV": 2.23, "interface_energy_J_per_m2": -0.39, "interface_energy_with_no_reservoir_J_per_m2": -0.14, "values_are": "means over the cells", "cells_without_a_result": 0, "barrier_standard_error_eV": 0.16, "barrier_standard_error_is": "from these cells' scatter", "chemical_potentials_against_the_elements_eV": {"In": -0.36, "Al": -1.1, "P": -0.36, "Na": 0.0}, "cells": [{"contact_face": "(211)", "contact_strains_percent": [3.4, -5.0], "area_angstrom2": 64.4, "formula": "Al15In16Na25P37", "electron_barrier_eV": 0.69, "hole_barrier_eV": 1.54, "interface_energy_J_per_m2": -0.42, "rough_electron_barriers_at_the_semiconductors_upper_and_lower_faces_from_the_field_in_its_middle_eV": [0.63, 0.75], "k_mesh": [6, 2, 1], "largest_force_eV_per_angstrom": 0.081, "relaxation_settled": true, "thickest_mixed_layer_angstrom": 2.7, "contact_atoms": 25, "contact_atoms_over_3.6_angstrom_from_the_semiconductors": 7, "structure_from_the_learned_potential": {"lattice_angstrom": [[4.012, 4.012, 0.0], [-8.024, 8.024, 0.0], [7.477, -3.423, 36.055]], "species": ["Na", "Na", "P", "Na", "Na", "Na", "Na", "P", "P", "P", "P", "In", "In", "In", "In", "P", "P", "P", "P", "Al", "Al", "Al", "Al", "P", "P", "P", "P", "In", "In", "In", "In", "P", "P", "P", "P", "Al", "Al", "Al", "Al", "P", "P", "P", "P", "In", "In", "In", "In", "P", "P", "P", "P", "Al", "Al", "Al", "Al", "P", "P", "P", "P", "In", "In", "In", "In", "P", "P", "P", "P", "Na", "Al", "Al", "Al", "Na", "P", "P", "P", "P", "Na", "Na", "Na", "Na", "Na", "Na", "Na", "Na", "Na", "Na", "Na", "Na", "Na", "Na", "Na", "Na", "Na"], "cartesian_positions_angstrom": [[-2.986, 8.033, -14.461], [2.005, 3.237, -14.583], [-5.645, 8.25, -13.404], [-0.153, 5.735, -12.288], [-4.398, 5.529, -12.648], [0.151, 1.913, -12.236], [-3.753, 10.558, -12.508], [-2.282, 3.964, -11.578], [2.079, 4.028, -11.622], [-2.738, 8.014, -11.37], [-5.022, 8.074, -11.296], [1.976, 6.0, -9.934], [-2.15, 5.873, -9.86], [2.168, 2.215, -9.841], [-1.958, 9.966, -9.757], [0.034, 2.011, -8.41], [-0.046, 6.002, -8.38], [-3.959, 10.102, -8.21], [-4.018, 5.98, -8.187], [0.0, 4.006, -7.051], [0.014, 0.086, -6.972], [-0.004, 7.954, -6.973], [-4.008, 8.043, -6.957], [-2.002, 8.013, -5.686], [-6.013, 8.039, -5.684], [1.996, 4.024, -5.717], [-1.989, 3.993, -5.713], [-2.006, 6.018, -4.14], [-2.006, 10.03, -4.14], [2.006, 2.006, -4.14], [2.006, 6.018, -4.14], [0.0, 6.018, -2.588], [-4.012, 6.018, -2.588], [-4.012, 10.03, -2.588], [0.0, 2.006, -2.588], [0.0, 8.024, -1.294], [-4.012, 8.024, -1.294], [0.0, 0.0, -1.294], [0.0, 4.012, -1.294], [-2.006, 8.024, 0.0], [-6.018, 8.024, 0.0], [2.006, 4.012, 0.0], [-2.006, 4.012, 0.0], [-2.006, 6.018, 1.552], [-2.006, 10.03, 1.552], [2.006, 2.006, 1.552], [2.006, 6.018, 1.552], [0.0, 6.018, 3.104], [-4.012, 6.018, 3.104], [-4.012, 10.03, 3.104], [0.0, 2.006, 3.104], [0.0, 8.024, 4.398], [-4.012, 8.024, 4.398], [0.0, 0.0, 4.398], [0.0, 4.012, 4.398], [-2.024, 8.063, 5.676], [-6.025, 7.979, 5.673], [1.997, 3.942, 5.744], [-1.969, 4.064, 5.716], [-2.149, 10.032, 7.27], [-1.964, 2.013, 7.179], [-6.043, 9.882, 7.286], [-1.939, 6.126, 7.254], [-4.081, 6.021, 8.682], [0.011, 1.774, 8.895], [0.086, 6.253, 8.855], [-4.07, 9.951, 8.984], [1.635, 4.029, 9.429], [-0.297, 8.24, 10.199], [-4.107, 7.833, 10.151], [-7.803, 7.907, 10.403], [-1.494, 4.005, 9.517], [-2.186, 7.42, 11.578], [-5.881, 7.749, 11.669], [-2.512, 5.136, 11.844], [2.614, 4.35, 12.27], [0.234, 5.674, 11.691], [-4.052, 9.725, 12.52], [-4.912, 5.593, 13.11], [0.767, 2.314, 11.76], [-1.791, 6.481, 14.47], [-1.75, 3.029, 13.703], [-4.705, 5.625, 16.519], [0.88, 0.267, 14.152], [-1.511, 6.73, 18.494], [-4.04, 9.063, 16.26], [1.587, 3.908, 15.184], [-4.984, 6.395, 19.715], [0.517, 0.817, 17.721], [-1.992, 3.334, 17.386], [-2.509, 7.985, 21.737], [3.506, 1.82, 19.47], [1.023, 4.347, 19.946]]}, "structure_relaxed_in_r2scan": {"lattice_angstrom": [[4.012, 4.012, 0.0], [-8.024, 8.024, 0.0], [7.48, -3.433, 36.058]], "species": ["Na", "Na", "P", "Na", "Na", "Na", "Na", "P", "P", "P", "P", "In", "In", "In", "In", "P", "P", "P", "P", "Al", "Al", "Al", "Al", "P", "P", "P", "P", "In", "In", "In", "In", "P", "P", "P", "P", "Al", "Al", "Al", "Al", "P", "P", "P", "P", "In", "In", "In", "In", "P", "P", "P", "P", "Al", "Al", "Al", "Al", "P", "P", "P", "P", "In", "In", "In", "In", "P", "P", "P", "P", "Na", "Al", "Al", "Al", "Na", "P", "P", "P", "P", "Na", "Na", "Na", "Na", "Na", "Na", "Na", "Na", "Na", "Na", "Na", "Na", "Na", "Na", "Na", "Na", "Na"], "cartesian_positions_angstrom": [[-2.991, 8.0, -14.552], [1.963, 3.265, -14.683], [-5.629, 8.273, -13.384], [-0.142, 5.702, -12.375], [-4.404, 5.51, -12.706], [0.144, 1.922, -12.281], [-3.755, 10.559, -12.553], [-2.296, 3.964, -11.55], [2.096, 4.012, -11.587], [-2.775, 8.03, -11.339], [-5.045, 8.054, -11.281], [1.97, 5.994, -9.933], [-2.145, 5.886, -9.869], [2.168, 2.19, -9.83], [-1.965, 9.961, -9.762], [0.03, 2.007, -8.384], [-0.049, 5.999, -8.357], [-3.955, 10.096, -8.191], [-4.017, 5.975, -8.18], [-0.003, 4.001, -7.048], [0.012, 0.079, -6.973], [-0.002, 7.952, -6.974], [-4.007, 8.036, -6.961], [-2.002, 8.014, -5.675], [-6.012, 8.04, -5.676], [1.994, 4.023, -5.706], [-1.993, 3.995, -5.7], [-2.006, 6.018, -4.14], [-2.006, 10.03, -4.14], [2.006, 2.006, -4.14], [2.006, 6.018, -4.14], [0.0, 6.018, -2.588], [-4.012, 6.018, -2.588], [-4.012, 10.03, -2.588], [0.0, 2.006, -2.588], [0.0, 8.024, -1.294], [-4.012, 8.024, -1.294], [0.0, 0.0, -1.294], [0.0, 4.012, -1.294], [-2.006, 8.024, 0.0], [-6.018, 8.024, 0.0], [2.006, 4.012, 0.0], [-2.006, 4.012, 0.0], [-2.006, 6.018, 1.552], [-2.006, 10.03, 1.552], [2.006, 2.006, 1.552], [2.006, 6.018, 1.552], [0.0, 6.018, 3.104], [-4.012, 6.018, 3.104], [-4.012, 10.03, 3.104], [0.0, 2.006, 3.104], [0.0, 8.024, 4.398], [-4.012, 8.024, 4.398], [0.0, 0.0, 4.398], [0.0, 4.012, 4.398], [-2.022, 8.064, 5.666], [-6.024, 7.981, 5.66], [1.999, 3.946, 5.73], [-1.972, 4.064, 5.708], [-2.142, 10.034, 7.266], [-1.957, 2.013, 7.186], [-6.039, 9.885, 7.285], [-1.93, 6.128, 7.258], [-4.075, 6.03, 8.658], [0.02, 1.774, 8.883], [0.086, 6.264, 8.857], [-4.059, 9.945, 8.956], [1.623, 4.034, 9.448], [-0.305, 8.271, 10.198], [-4.103, 7.832, 10.138], [-7.799, 7.896, 10.396], [-1.485, 3.989, 9.542], [-2.184, 7.41, 11.556], [-5.874, 7.736, 11.641], [-2.572, 5.152, 11.819], [2.637, 4.346, 12.197], [0.226, 5.688, 11.753], [-4.08, 9.708, 12.584], [-4.926, 5.591, 13.179], [0.773, 2.304, 11.825], [-1.798, 6.471, 14.537], [-1.787, 3.048, 13.797], [-4.706, 5.643, 16.596], [0.886, 0.243, 14.2], [-1.569, 6.768, 18.469], [-4.044, 9.053, 16.283], [1.595, 3.906, 15.268], [-5.009, 6.403, 19.704], [0.55, 0.748, 17.703], [-1.998, 3.321, 17.43], [-2.562, 8.053, 21.691], [3.518, 1.786, 19.408], [1.065, 4.345, 19.9]]}}, {"contact_face": "(310)", "contact_strains_percent": [0.1, -5.0], "area_angstrom2": 80.5, "formula": "Al19In20Na28P47", "electron_barrier_eV": 1.08, "hole_barrier_eV": 1.15, "interface_energy_J_per_m2": -0.42, "rough_electron_barriers_at_the_semiconductors_upper_and_lower_faces_from_the_field_in_its_middle_eV": [1.27, 0.9], "k_mesh": [4, 4, 1], "largest_force_eV_per_angstrom": 0.048, "relaxation_settled": true, "thickest_mixed_layer_angstrom": 2.7, "contact_atoms": 28, "contact_atoms_over_3.6_angstrom_from_the_semiconductors": 6, "structure_from_the_learned_potential": {"lattice_angstrom": [[4.012, 8.024, 0.0], [-8.024, 4.012, 0.0], [3.35, 3.198, 34.76]], "species": ["Na", "Na", "Na", "P", "P", "Na", "Na", "Na", "Na", "Na", "P", "P", "P", "P", "P", "In", "In", "In", "In", "In", "P", "P", "P", "P", "P", "Al", "Al", "Al", "Al", "Al", "P", "P", "P", "P", "P", "In", "In", "In", "In", "In", "P", "P", "P", "P", "P", "Al", "Al", "Al", "Al", "Al", "P", "P", "P", "P", "P", "In", "In", "In", "In", "In", "P", "P", "P", "P", "P", "Al", "Al", "Al", "Al", "Al", "P", "P", "P", "P", "P", "In", "In", "In", "In", "In", "P", "P", "P", "P", "P", "Na", "Na", "Al", "Al", "Al", "Al", "P", "P", "P", "Na", "P", "P", "Na", "Na", "Na", "Na", "Na", "Na", "Na", "Na", "Na", "Na", "Na", "Na", "Na", "Na", "Na", "Na", "Na"], "cartesian_positions_angstrom": [[-2.041, 9.018, -14.472], [-1.598, 0.76, -14.342], [-6.542, 7.221, -14.131], [-6.126, 3.963, -13.623], [-1.475, 3.697, -13.448], [-3.616, 5.665, -12.729], [-0.049, 6.444, -12.608], [-3.846, 2.019, -12.294], [-4.132, 10.162, -12.38], [0.141, 1.482, -12.138], [-2.259, 8.056, -11.691], [1.977, 8.016, -11.482], [-5.521, 4.039, -11.425], [1.267, 4.056, -11.319], [-1.014, 3.994, -11.298], [-2.038, 9.972, -9.945], [-1.943, 6.211, -9.931], [-6.004, 6.057, -9.815], [1.897, 6.115, -9.784], [-1.897, 1.886, -9.772], [-4.022, 10.018, -8.342], [-4.019, 2.017, -8.364], [-3.953, 6.022, -8.354], [-0.063, 6.076, -8.221], [0.054, 1.966, -8.199], [-4.001, 8.025, -7.02], [-4.005, 4.013, -7.031], [-3.994, 11.988, -6.961], [-0.007, 4.024, -6.971], [-0.007, 8.081, -6.965], [-5.99, 4.002, -5.699], [2.019, 4.014, -5.71], [2.011, 8.022, -5.691], [-2.02, 4.007, -5.701], [-2.018, 8.038, -5.693], [-2.006, 10.03, -4.14], [-6.018, 6.018, -4.14], [2.006, 6.018, -4.14], [-2.006, 2.006, -4.14], [-2.006, 6.018, -4.14], [0.0, 10.03, -2.588], [-4.012, 6.018, -2.588], [-4.012, 10.03, -2.588], [0.0, 2.006, -2.588], [0.0, 6.018, -2.588], [-4.012, 4.012, -1.294], [-4.012, 8.024, -1.294], [0.0, 0.0, -1.294], [0.0, 4.012, -1.294], [0.0, 8.024, -1.294], [-6.018, 4.012, 0.0], [2.006, 4.012, 0.0], [2.006, 8.024, 0.0], [-2.006, 4.012, 0.0], [-2.006, 8.024, 0.0], [-2.006, 10.03, 1.552], [-6.018, 6.018, 1.552], [2.006, 6.018, 1.552], [-2.006, 2.006, 1.552], [-2.006, 6.018, 1.552], [0.0, 10.03, 3.104], [-4.012, 6.018, 3.104], [-4.012, 10.03, 3.104], [0.0, 2.006, 3.104], [0.0, 6.018, 3.104], [-4.012, 4.012, 4.398], [-4.012, 8.024, 4.398], [0.0, 0.0, 4.398], [0.0, 4.012, 4.398], [0.0, 8.024, 4.398], [-6.018, 4.043, 5.666], [2.034, 3.995, 5.686], [2.009, 7.956, 5.734], [-2.015, 4.007, 5.651], [-2.028, 8.045, 5.725], [-2.033, 2.025, 7.198], [-2.108, 10.122, 7.254], [-5.88, 6.017, 7.261], [-2.009, 5.97, 7.221], [2.012, 5.905, 7.333], [-4.072, 2.052, 8.705], [0.08, 1.981, 8.681], [-0.073, 5.846, 8.816], [-3.949, 6.101, 8.968], [-4.026, 10.08, 9.065], [1.514, 7.93, 9.531], [-1.676, 7.981, 9.551], [-3.971, 3.936, 10.046], [0.024, 3.881, 10.094], [-7.685, 4.282, 10.246], [-4.312, 8.021, 10.555], [-1.917, 3.316, 11.423], [1.733, 4.387, 11.667], [-5.79, 4.074, 11.632], [-0.23, 6.29, 12.039], [-1.62, 1.075, 11.796], [-2.62, 7.934, 12.281], [-4.166, 10.418, 12.449], [-3.424, 5.355, 12.605], [-0.448, 9.631, 11.778], [0.714, 2.146, 12.786], [-4.939, 7.811, 14.088], [-5.509, 3.684, 14.461], [-1.793, 8.145, 14.911], [1.869, 9.621, 14.515], [-2.559, 4.914, 16.444], [0.933, 6.252, 16.237], [-3.867, 10.895, 16.628], [0.198, 2.969, 17.093], [-3.524, 7.785, 18.339], [-0.288, 9.878, 17.541], [-5.632, 4.919, 18.345], [-0.43, 6.743, 19.518], [2.527, 8.586, 19.088]]}, "structure_relaxed_in_r2scan": {"lattice_angstrom": [[4.012, 8.024, 0.0], [-8.024, 4.012, 0.0], [3.362, 3.167, 34.872]], "species": ["Na", "Na", "Na", "P", "P", "Na", "Na", "Na", "Na", "Na", "P", "P", "P", "P", "P", "In", "In", "In", "In", "In", "P", "P", "P", "P", "P", "Al", "Al", "Al", "Al", "Al", "P", "P", "P", "P", "P", "In", "In", "In", "In", "In", "P", "P", "P", "P", "P", "Al", "Al", "Al", "Al", "Al", "P", "P", "P", "P", "P", "In", "In", "In", "In", "In", "P", "P", "P", "P", "P", "Al", "Al", "Al", "Al", "Al", "P", "P", "P", "P", "P", "In", "In", "In", "In", "In", "P", "P", "P", "P", "P", "Na", "Na", "Al", "Al", "Al", "Al", "P", "P", "P", "Na", "P", "P", "Na", "Na", "Na", "Na", "Na", "Na", "Na", "Na", "Na", "Na", "Na", "Na", "Na", "Na", "Na", "Na", "Na"], "cartesian_positions_angstrom": [[-2.054, 8.954, -14.506], [-1.66, 0.703, -14.357], [-6.495, 7.296, -14.134], [-6.109, 3.936, -13.613], [-1.471, 3.692, -13.441], [-3.603, 5.668, -12.792], [-0.042, 6.463, -12.623], [-3.845, 2.006, -12.313], [-4.144, 10.145, -12.417], [0.145, 1.479, -12.158], [-2.28, 8.049, -11.679], [1.988, 8.011, -11.463], [-5.499, 4.039, -11.437], [1.247, 4.054, -11.299], [-1.032, 3.997, -11.289], [-2.028, 9.959, -9.95], [-1.939, 6.214, -9.926], [-6.003, 6.057, -9.816], [1.901, 6.108, -9.774], [-1.896, 1.881, -9.764], [-4.015, 10.012, -8.335], [-4.018, 2.019, -8.353], [-3.953, 6.022, -8.347], [-0.06, 6.07, -8.212], [0.06, 1.961, -8.194], [-4.002, 8.023, -7.016], [-4.009, 4.012, -7.032], [-3.995, 11.98, -6.963], [-0.009, 4.017, -6.969], [-0.004, 8.078, -6.967], [-5.993, 4.004, -5.696], [2.017, 4.014, -5.705], [2.01, 8.023, -5.688], [-2.023, 4.009, -5.699], [-2.015, 8.036, -5.69], [-2.006, 10.03, -4.14], [-6.018, 6.018, -4.14], [2.006, 6.018, -4.14], [-2.006, 2.006, -4.14], [-2.006, 6.018, -4.14], [0.0, 10.03, -2.588], [-4.012, 6.018, -2.588], [-4.012, 10.03, -2.588], [0.0, 2.006, -2.588], [0.0, 6.018, -2.588], [-4.012, 4.012, -1.294], [-4.012, 8.024, -1.294], [0.0, 0.0, -1.294], [0.0, 4.012, -1.294], [0.0, 8.024, -1.294], [-6.018, 4.012, 0.0], [2.006, 4.012, 0.0], [2.006, 8.024, 0.0], [-2.006, 4.012, 0.0], [-2.006, 8.024, 0.0], [-2.006, 10.03, 1.552], [-6.018, 6.018, 1.552], [2.006, 6.018, 1.552], [-2.006, 2.006, 1.552], [-2.006, 6.018, 1.552], [0.0, 10.03, 3.104], [-4.012, 6.018, 3.104], [-4.012, 10.03, 3.104], [0.0, 2.006, 3.104], [0.0, 6.018, 3.104], [-4.012, 4.012, 4.398], [-4.012, 8.024, 4.398], [0.0, 0.0, 4.398], [0.0, 4.012, 4.398], [0.0, 8.024, 4.398], [-6.017, 4.045, 5.667], [2.03, 3.995, 5.685], [2.008, 7.962, 5.733], [-2.015, 4.009, 5.648], [-2.027, 8.053, 5.717], [-2.035, 2.028, 7.195], [-2.104, 10.123, 7.257], [-5.88, 6.018, 7.257], [-2.013, 5.98, 7.208], [2.015, 5.906, 7.326], [-4.062, 2.053, 8.709], [0.08, 1.981, 8.67], [-0.078, 5.853, 8.803], [-3.953, 6.116, 8.947], [-4.026, 10.084, 9.051], [1.519, 7.917, 9.525], [-1.676, 7.986, 9.535], [-3.97, 3.956, 10.024], [0.028, 3.885, 10.07], [-7.674, 4.283, 10.228], [-4.321, 8.016, 10.533], [-1.914, 3.32, 11.402], [1.731, 4.404, 11.635], [-5.783, 4.087, 11.599], [-0.257, 6.262, 12.038], [-1.596, 1.082, 11.773], [-2.638, 7.915, 12.25], [-4.168, 10.427, 12.434], [-3.413, 5.323, 12.648], [-0.45, 9.642, 11.787], [0.722, 2.163, 12.79], [-4.977, 7.853, 14.092], [-5.543, 3.702, 14.431], [-1.801, 8.159, 14.855], [1.886, 9.686, 14.464], [-2.593, 4.89, 16.432], [0.873, 6.274, 16.202], [-3.872, 10.883, 16.653], [0.248, 3.007, 17.149], [-3.481, 7.782, 18.488], [-0.298, 9.876, 17.56], [-5.641, 4.865, 18.445], [-0.391, 6.668, 19.593], [2.562, 8.604, 19.213]]}}, {"contact_face": "(100)", "contact_strains_percent": [-5.0, -5.0], "area_angstrom2": 80.5, "formula": "Al19In20Na29P46", "electron_barrier_eV": 0.66, "hole_barrier_eV": 1.57, "interface_energy_J_per_m2": -0.39, "rough_electron_barriers_at_the_semiconductors_upper_and_lower_faces_from_the_field_in_its_middle_eV": [0.96, 0.36], "k_mesh": [4, 4, 1], "largest_force_eV_per_angstrom": 0.092, "relaxation_settled": true, "thickest_mixed_layer_angstrom": 2.9, "contact_atoms": 29, "contact_atoms_over_3.6_angstrom_from_the_semiconductors": 6, "structure_from_the_learned_potential": {"lattice_angstrom": [[4.012, 8.024, 0.0], [-8.024, 4.012, 0.0], [3.865, -2.835, 34.577]], "species": ["Na", "Na", "Na", "Na", "P", "Na", "Na", "Na", "Na", "Na", "P", "P", "P", "P", "P", "Na", "In", "In", "In", "In", "In", "P", "P", "P", "P", "P", "Al", "Al", "Al", "Al", "Al", "P", "P", "P", "P", "P", "In", "In", "In", "In", "In", "P", "P", "P", "P", "P", "Al", "Al", "Al", "Al", "Al", "P", "P", "P", "P", "P", "In", "In", "In", "In", "In", "P", "P", "P", "P", "P", "Al", "Al", "Al", "Al", "Al", "P", "P", "P", "P", "P", "In", "In", "In", "In", "In", "P", "P", "P", "P", "P", "Na", "Na", "Al", "Al", "Al", "Al", "P", "P", "P", "Na", "P", "P", "Na", "Na", "Na", "Na", "Na", "Na", "Na", "Na", "Na", "Na", "Na", "Na", "Na", "Na", "Na", "Na"], "cartesian_positions_angstrom": [[2.252, 8.142, -14.716], [-5.906, 5.257, -14.638], [-1.007, 3.946, -14.412], [-3.216, 7.766, -14.323], [1.84, 4.005, -13.33], [-0.117, 9.846, -12.664], [0.064, 6.443, -12.729], [0.129, 1.655, -12.431], [-3.611, 5.482, -12.266], [-4.056, 10.253, -12.508], [-5.814, 3.946, -11.67], [1.992, 8.147, -11.65], [-2.087, 7.983, -11.611], [-1.199, 4.053, -11.347], [1.066, 4.05, -11.257], [-4.399, 8.002, -10.311], [-1.935, 10.027, -9.972], [-1.951, 1.988, -9.884], [-6.16, 5.66, -9.83], [1.818, 6.369, -9.867], [-1.844, 6.118, -9.819], [-4.035, 10.045, -8.423], [-4.016, 6.003, -8.39], [-3.992, 2.028, -8.356], [-0.03, 1.938, -8.225], [0.015, 6.089, -8.159], [-4.019, 8.036, -7.036], [-4.002, 4.014, -7.022], [0.026, 3.997, -6.975], [-4.017, 11.979, -6.966], [-0.001, 8.108, -6.942], [-6.002, 4.001, -5.713], [2.03, 4.008, -5.708], [2.01, 8.021, -5.678], [-2.001, 4.013, -5.717], [-2.033, 8.041, -5.711], [-2.006, 10.03, -4.14], [-6.018, 6.018, -4.14], [2.006, 6.018, -4.14], [-2.006, 2.006, -4.14], [-2.006, 6.018, -4.14], [0.0, 10.03, -2.588], [-4.012, 6.018, -2.588], [-4.012, 10.03, -2.588], [0.0, 2.006, -2.588], [0.0, 6.018, -2.588], [-4.012, 4.012, -1.294], [-4.012, 8.024, -1.294], [0.0, 0.0, -1.294], [0.0, 4.012, -1.294], [0.0, 8.024, -1.294], [-6.018, 4.012, 0.0], [2.006, 4.012, 0.0], [2.006, 8.024, 0.0], [-2.006, 4.012, 0.0], [-2.006, 8.024, 0.0], [-2.006, 10.03, 1.552], [-6.018, 6.018, 1.552], [2.006, 6.018, 1.552], [-2.006, 2.006, 1.552], [-2.006, 6.018, 1.552], [0.0, 10.03, 3.104], [-4.012, 6.018, 3.104], [-4.012, 10.03, 3.104], [0.0, 2.006, 3.104], [0.0, 6.018, 3.104], [-4.012, 4.012, 4.398], [-4.012, 8.024, 4.398], [0.0, 0.0, 4.398], [0.0, 4.012, 4.398], [0.0, 8.024, 4.398], [-6.042, 4.005, 5.694], [2.004, 3.971, 5.675], [2.033, 7.996, 5.729], [-1.998, 3.994, 5.66], [-2.011, 8.088, 5.72], [-2.018, 2.034, 7.238], [-6.166, 5.998, 7.249], [-1.975, 6.004, 7.162], [-2.004, 10.113, 7.335], [2.095, 5.92, 7.251], [-3.946, 2.126, 8.846], [-4.085, 6.023, 8.658], [0.029, 5.983, 8.692], [-0.056, 1.914, 8.982], [-3.984, 9.969, 9.062], [1.707, 8.01, 9.562], [-1.552, 8.077, 9.636], [-4.032, 4.135, 10.063], [-0.037, 4.097, 10.023], [-4.418, 7.739, 10.188], [-7.698, 4.034, 10.568], [-2.07, 4.59, 11.396], [-5.702, 3.68, 11.683], [1.776, 4.123, 11.571], [0.309, 6.507, 11.78], [-2.494, 6.792, 11.944], [2.662, 8.049, 12.346], [-3.568, 1.874, 11.946], [-3.652, 9.617, 12.17], [-5.035, 6.076, 12.796], [-0.265, 2.584, 12.649], [1.93, 5.45, 14.197], [-2.662, 4.621, 14.181], [-1.941, 7.785, 14.834], [5.005, 7.799, 14.198], [-2.078, 0.859, 14.951], [-5.394, 6.2, 16.441], [-0.375, 3.795, 16.778], [0.652, 7.451, 17.753], [-4.496, 2.79, 16.929], [0.155, 0.352, 18.035], [-2.466, 6.016, 18.462], [-4.535, 9.144, 17.577]]}, "structure_relaxed_in_r2scan": {"lattice_angstrom": [[4.012, 8.024, 0.0], [-8.024, 4.012, 0.0], [3.838, -2.903, 34.784]], "species": ["Na", "Na", "Na", "Na", "P", "Na", "Na", "Na", "Na", "Na", "P", "P", "P", "P", "P", "Na", "In", "In", "In", "In", "In", "P", "P", "P", "P", "P", "Al", "Al", "Al", "Al", "Al", "P", "P", "P", "P", "P", "In", "In", "In", "In", "In", "P", "P", "P", "P", "P", "Al", "Al", "Al", "Al", "Al", "P", "P", "P", "P", "P", "In", "In", "In", "In", "In", "P", "P", "P", "P", "P", "Al", "Al", "Al", "Al", "Al", "P", "P", "P", "P", "P", "In", "In", "In", "In", "In", "P", "P", "P", "P", "P", "Na", "Na", "Al", "Al", "Al", "Al", "P", "P", "P", "Na", "P", "P", "Na", "Na", "Na", "Na", "Na", "Na", "Na", "Na", "Na", "Na", "Na", "Na", "Na", "Na", "Na", "Na"], "cartesian_positions_angstrom": [[2.223, 8.204, -14.786], [-5.909, 5.224, -14.706], [-1.014, 3.877, -14.408], [-3.093, 7.777, -14.453], [1.837, 3.982, -13.262], [-0.127, 9.858, -12.79], [0.065, 6.441, -12.791], [0.136, 1.616, -12.454], [-3.567, 5.463, -12.396], [-4.011, 10.281, -12.635], [-5.769, 3.975, -11.624], [1.991, 8.121, -11.634], [-2.055, 7.982, -11.585], [-1.202, 4.035, -11.29], [1.052, 4.033, -11.208], [-4.398, 7.994, -10.383], [-1.925, 10.033, -9.982], [-1.964, 1.956, -9.881], [-6.178, 5.675, -9.802], [1.811, 6.346, -9.854], [-1.853, 6.117, -9.819], [-4.03, 10.024, -8.399], [-4.017, 6.021, -8.362], [-3.998, 2.026, -8.327], [-0.055, 1.937, -8.19], [-0.002, 6.083, -8.135], [-4.021, 8.035, -7.028], [-4.01, 4.019, -7.024], [0.011, 3.994, -6.964], [-4.024, 11.966, -6.966], [-0.008, 8.104, -6.936], [-6.009, 4.002, -5.704], [2.022, 4.009, -5.697], [2.005, 8.019, -5.668], [-2.015, 4.015, -5.702], [-2.036, 8.041, -5.695], [-2.006, 10.03, -4.14], [-6.018, 6.018, -4.14], [2.006, 6.018, -4.14], [-2.006, 2.006, -4.14], [-2.006, 6.018, -4.14], [0.0, 10.03, -2.588], [-4.012, 6.018, -2.588], [-4.012, 10.03, -2.588], [0.0, 2.006, -2.588], [0.0, 6.018, -2.588], [-4.012, 4.012, -1.294], [-4.012, 8.024, -1.294], [0.0, 0.0, -1.294], [0.0, 4.012, -1.294], [0.0, 8.024, -1.294], [-6.018, 4.012, 0.0], [2.006, 4.012, 0.0], [2.006, 8.024, 0.0], [-2.006, 4.012, 0.0], [-2.006, 8.024, 0.0], [-2.006, 10.03, 1.552], [-6.018, 6.018, 1.552], [2.006, 6.018, 1.552], [-2.006, 2.006, 1.552], [-2.006, 6.018, 1.552], [0.0, 10.03, 3.104], [-4.012, 6.018, 3.104], [-4.012, 10.03, 3.104], [0.0, 2.006, 3.104], [0.0, 6.018, 3.104], [-4.012, 4.012, 4.398], [-4.012, 8.024, 4.398], [0.0, 0.0, 4.398], [0.0, 4.012, 4.398], [0.0, 8.024, 4.398], [-6.04, 4.011, 5.681], [2.004, 3.978, 5.667], [2.028, 7.991, 5.715], [-1.999, 4.002, 5.648], [-2.009, 8.09, 5.71], [-2.009, 2.033, 7.224], [-6.164, 6.003, 7.243], [-1.972, 6.008, 7.166], [-2.011, 10.118, 7.333], [2.103, 5.922, 7.267], [-3.945, 2.134, 8.816], [-4.085, 6.029, 8.632], [0.027, 5.993, 8.691], [-0.053, 1.913, 8.94], [-3.976, 9.968, 9.044], [1.696, 8.021, 9.558], [-1.547, 8.106, 9.639], [-4.039, 4.14, 10.038], [-0.035, 4.086, 10.001], [-4.404, 7.714, 10.195], [-7.702, 4.05, 10.549], [-2.074, 4.59, 11.35], [-5.706, 3.701, 11.64], [1.773, 4.117, 11.53], [0.312, 6.497, 11.802], [-2.534, 6.782, 11.887], [2.665, 8.087, 12.279], [-3.565, 1.897, 11.973], [-3.672, 9.632, 12.189], [-5.067, 6.093, 12.867], [-0.267, 2.624, 12.722], [1.922, 5.399, 14.226], [-2.679, 4.59, 14.147], [-1.937, 7.796, 14.787], [5.031, 7.794, 14.228], [-2.065, 0.81, 14.932], [-5.325, 6.191, 16.447], [-0.39, 3.814, 16.773], [0.607, 7.455, 17.828], [-4.494, 2.762, 16.966], [0.195, 0.428, 18.208], [-2.471, 5.995, 18.723], [-4.485, 9.2, 17.555]]}}, {"contact_face": "(100)", "contact_strains_percent": [-5.0, -5.0], "area_angstrom2": 64.4, "formula": "Al16In15Na24P35", "electron_barrier_eV": 1.33, "hole_barrier_eV": 0.9, "interface_energy_J_per_m2": -0.34, "rough_electron_barriers_at_the_semiconductors_upper_and_lower_faces_from_the_field_in_its_middle_eV": [1.49, 1.17], "k_mesh": [4, 4, 1], "largest_force_eV_per_angstrom": 0.035, "relaxation_settled": true, "thickest_mixed_layer_angstrom": 2.4, "contact_atoms": 24, "contact_atoms_over_3.6_angstrom_from_the_semiconductors": 5, "structure_from_the_learned_potential": {"lattice_angstrom": [[8.024, 0.0, 0.0], [0.0, 8.024, 0.0], [4.014, 3.485, 34.406]], "species": ["Na", "Na", "P", "Na", "Na", "P", "P", "Na", "Na", "Na", "Na", "In", "In", "In", "P", "P", "P", "P", "Al", "Al", "Al", "Al", "P", "P", "P", "P", "In", "In", "In", "In", "P", "P", "P", "P", "Al", "Al", "Al", "Al", "P", "P", "P", "P", "In", "In", "In", "In", "P", "P", "P", "P", "Al", "Al", "Al", "Al", "P", "P", "P", "P", "In", "In", "In", "In", "P", "P", "P", "P", "Al", "Al", "Al", "Al", "P", "P", "P", "P", "Na", "Na", "Na", "Na", "Na", "Na", "Na", "Na", "Na", "Na", "Na", "Na", "Na", "Na", "Na", "Na"], "cartesian_positions_angstrom": [[4.557, 2.686, -13.263], [7.477, 2.695, -13.277], [2.006, 3.264, -12.586], [3.994, 5.91, -12.537], [0.022, 5.904, -12.539], [6.014, 0.153, -11.671], [6.019, 4.139, -11.363], [3.43, 1.045, -11.059], [0.578, 1.047, -11.072], [3.485, 3.954, -10.217], [0.528, 3.951, -10.22], [6.018, 6.242, -9.872], [6.018, 2.056, -9.699], [2.001, 6.762, -9.761], [3.856, 1.973, -8.367], [0.16, 1.966, -8.371], [3.994, 6.036, -8.278], [8.039, 6.03, -8.274], [4.008, 3.942, -7.003], [0.008, 3.936, -7.004], [4.013, 0.051, -6.986], [8.027, 0.047, -6.984], [6.02, 0.003, -5.691], [6.021, 4.009, -5.71], [2.009, 0.001, -5.681], [2.008, 4.012, -5.696], [6.018, 6.018, -4.14], [6.018, 2.006, -4.14], [2.006, 6.018, -4.14], [2.006, 2.006, -4.14], [0.0, 6.018, -2.588], [0.0, 2.006, -2.588], [4.012, 6.018, -2.588], [4.012, 2.006, -2.588], [0.0, 0.0, -1.294], [8.024, 4.012, -1.294], [4.012, 8.024, -1.294], [4.012, 4.012, -1.294], [6.018, 0.0, 0.0], [6.018, 4.012, 0.0], [2.006, 0.0, 0.0], [2.006, 4.012, 0.0], [6.018, 6.018, 1.552], [6.018, 2.006, 1.552], [2.006, 6.018, 1.552], [2.006, 2.006, 1.552], [0.0, 6.018, 3.104], [0.0, 2.006, 3.104], [4.012, 6.018, 3.104], [4.012, 2.006, 3.104], [0.0, 0.0, 4.398], [8.024, 4.012, 4.398], [4.012, 8.024, 4.398], [4.012, 4.012, 4.398], [6.018, -0.007, 5.685], [6.018, 4.005, 5.687], [2.006, -0.006, 5.684], [2.006, 4.004, 5.686], [2.003, 1.998, 7.254], [2.003, 6.013, 7.251], [6.014, 6.012, 7.255], [6.014, 1.999, 7.254], [8.021, 1.986, 8.799], [8.023, 6.009, 8.798], [4.008, 6.009, 8.798], [4.009, 1.986, 8.8], [0.001, 8.008, 10.123], [4.011, 3.998, 10.104], [0.002, 3.998, 10.104], [4.012, 8.008, 10.124], [2.007, 3.992, 11.511], [6.019, 8.002, 11.54], [2.007, 8.012, 11.538], [6.019, 4.0, 11.5], [-0.013, 1.994, 12.248], [0.01, 6.0, 12.253], [4.021, 1.994, 12.248], [3.997, 6.0, 12.254], [6.01, 7.994, 14.433], [1.999, 3.954, 14.36], [6.012, 4.015, 14.329], [1.999, 8.031, 14.431], [-0.003, 5.8, 16.923], [-0.162, 2.2, 16.948], [4.033, 5.801, 16.92], [4.187, 2.197, 16.95], [6.022, 8.008, 19.287], [6.023, 4.391, 19.868], [2.008, 8.09, 18.506], [2.013, 3.456, 19.721]]}, "structure_relaxed_in_r2scan": {"lattice_angstrom": [[8.024, 0.0, 0.0], [0.0, 8.024, 0.0], [4.016, 3.485, 34.351]], "species": ["Na", "Na", "P", "Na", "Na", "P", "P", "Na", "Na", "Na", "Na", "In", "In", "In", "P", "P", "P", "P", "Al", "Al", "Al", "Al", "P", "P", "P", "P", "In", "In", "In", "In", "P", "P", "P", "P", "Al", "Al", "Al", "Al", "P", "P", "P", "P", "In", "In", "In", "In", "P", "P", "P", "P", "Al", "Al", "Al", "Al", "P", "P", "P", "P", "In", "In", "In", "In", "P", "P", "P", "P", "Al", "Al", "Al", "Al", "P", "P", "P", "P", "Na", "Na", "Na", "Na", "Na", "Na", "Na", "Na", "Na", "Na", "Na", "Na", "Na", "Na", "Na", "Na"], "cartesian_positions_angstrom": [[4.564, 2.724, -13.324], [7.474, 2.733, -13.332], [2.007, 3.228, -12.607], [4.009, 5.924, -12.576], [0.006, 5.923, -12.577], [6.016, 0.148, -11.651], [6.019, 4.136, -11.371], [3.438, 1.055, -11.091], [0.571, 1.056, -11.099], [3.493, 3.962, -10.243], [0.521, 3.961, -10.243], [6.017, 6.242, -9.884], [6.018, 2.051, -9.705], [2.004, 6.791, -9.719], [3.843, 1.97, -8.383], [0.171, 1.968, -8.384], [4.01, 6.031, -8.277], [8.024, 6.03, -8.276], [4.009, 3.933, -7.0], [0.004, 3.931, -7.001], [4.013, 0.057, -6.982], [8.023, 0.056, -6.982], [6.018, 0.002, -5.694], [6.018, 4.005, -5.71], [2.007, 0.001, -5.684], [2.006, 4.014, -5.7], [6.018, 6.018, -4.14], [6.018, 2.006, -4.14], [2.006, 6.018, -4.14], [2.006, 2.006, -4.14], [0.0, 6.018, -2.588], [0.0, 2.006, -2.588], [4.012, 6.018, -2.588], [4.012, 2.006, -2.588], [0.0, 0.0, -1.294], [8.024, 4.012, -1.294], [4.012, 8.024, -1.294], [4.012, 4.012, -1.294], [6.018, 0.0, 0.0], [6.018, 4.012, 0.0], [2.006, 0.0, 0.0], [2.006, 4.012, 0.0], [6.018, 6.018, 1.552], [6.018, 2.006, 1.552], [2.006, 6.018, 1.552], [2.006, 2.006, 1.552], [0.0, 6.018, 3.104], [0.0, 2.006, 3.104], [4.012, 6.018, 3.104], [4.012, 2.006, 3.104], [0.0, 0.0, 4.398], [8.024, 4.012, 4.398], [4.012, 8.024, 4.398], [4.012, 4.012, 4.398], [6.018, -0.004, 5.697], [6.018, 4.008, 5.701], [2.006, -0.003, 5.696], [2.006, 4.007, 5.701], [2.005, 1.998, 7.261], [2.005, 6.017, 7.256], [6.017, 6.015, 7.261], [6.017, 1.999, 7.259], [8.022, 1.99, 8.809], [8.026, 6.014, 8.807], [4.008, 6.014, 8.807], [4.012, 1.99, 8.809], [0.002, 8.012, 10.128], [4.011, 4.003, 10.104], [0.0, 4.003, 10.104], [4.01, 8.012, 10.128], [2.006, 3.989, 11.53], [6.017, 8.002, 11.562], [2.006, 8.025, 11.559], [6.017, 4.012, 11.509], [-0.023, 1.999, 12.267], [0.011, 6.002, 12.271], [4.033, 1.999, 12.267], [4.0, 6.002, 12.271], [6.017, 7.996, 14.468], [2.005, 3.968, 14.364], [6.017, 4.025, 14.329], [2.004, 8.02, 14.428], [0.0, 5.785, 16.923], [-0.198, 2.221, 16.964], [4.017, 5.786, 16.926], [4.216, 2.22, 16.965], [6.023, 8.0, 19.206], [6.023, 4.375, 19.802], [2.007, 8.118, 18.424], [2.013, 3.44, 19.667]]}}], "notes_on_the_results": {"notes": ["in cells 1, 2, 3 and 4 the two interfaces together are rich in the semiconductor's anions, as the search could choose among a face's endings and add atoms; a real contact with fewer to draw on could have another barrier", "in all of its cells the two crystals have mixed, so the interface isn't abrupt: the barrier there is that of the mixed layer found, and not of the contact's own crystal and face, and the interface energy includes the heat of that reaction, as far as this thin cell and short search let it go", "the search could add or remove atoms at the chemical potentials given, as if from a reservoir, and the interface energy includes what that gained; had the two crystals been their only source, with pure elements left over or the alloy's proportions shifted, the same cells would give −0.14 J/m², or less if those elements reacted in turn", "in cells 1, 2 and 3 the thin contact has sheared, changed its structure or lost its order, as most atoms in its middle have left its crystal's sites, and the interface energy includes what that gained", "along (001) this ordered alloy is a stack of pure planes, and the search tried only three of each face's four endings, so which parent compound's layer meets the contact, and a surplus of up to a plane, may come from that limit or from only a slight preference"]}, "run_times": ["structure search with the learned potential PET-MAD, 8 runs (90 to 143 atoms): 299 to 800 s each on 16 vCPUs (AMD EPYC, Intel Xeon).", "r²SCAN relaxation in our DFT code, 4 runs (90 to 114 atoms): 55 to 234 s each on 16 vCPUs (AMD EPYC, Intel Xeon).", "r²SCAN single point in our DFT code (93 atoms): 507 s on 16 vCPUs (Intel Xeon).", "r²SCAN single point in our DFT code, 3 runs (90 to 114 atoms): 68 to 137 s each on 16 vCPUs (AMD EPYC, Intel Xeon)."]}